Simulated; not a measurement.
{"film": "amorphous AlN", "gas": "HBr", "bond": "Al–N", "reaction": "Al–N + HBr → Al–Br + H–N", "method": "Plane-wave PAW DFT in VASP 6.6.1, at Γ, in fixed periodic cells with one molecule and no spin. The learned potential PET-MAD, with D3(BJ), proposed paths from each bond's roomiest sides, chose the bonds that DFT repeats, and chose the optimiser's steps. r²SCAN+rVV10 converged every minimum and saddle on its own forces at 400 eV, and relaxed down both sides of each saddle. Vibrations, and the energies that an outcome or a doubt quotes, are also at those settings. The other energies are single points at those structures, at 600 eV and with harder PAW datasets for most non-metals, in r²SCAN+rVV10, r²SCAN, rev-vdW-DF2 and PBE0-D3(BJ), of which the last three may prefer other structures. The top and the products were also tried as a triplet and with opposed spins, in r²SCAN+rVV10.", "cells": "The film is modelled by 6 periodic cells, with no surface, which were chosen from 12 for a low energy and a wide gap. First the learned potential PET-MAD-S 1.6 quenched them from the melt at a median of about 100 K/ps, with springs to keep hot anions from pairing. r²SCAN, in an earlier build of our DFT code, then aged each by keeping whichever of over 100 local disturbances lowered it, and r²SCAN+rVV10 relaxed it to zero stress. This record uses 3 of them, with their atoms relaxed again in VASP.", "atoms_in_a_cell": {"Al": 54, "N": 54}, "check_against_measurements": "These reactions missed our check against the literature, which is thin, and covers only H₂O and H₂ at Si–O, Ge–O, Si–Si and Si–N. With zero-point energies, r²SCAN+rVV10's lowest energies of reaction were 0.5 to 1.6 eV under four measured enthalpies, in silica, a sodium silicate and amorphous silicon, with one sign right. That mean error of 1.1 eV, or 530% of their size, misses both our first mark of 35% and the looser 0.3 eV that replaced it. Looking afterwards, we found each measured value between our lowest and typical ones, so these quickly made cells' most strained bonds are probably weaker than those that such measurements see. Only two of three measured orders were right, as H₂ came out harder to free from silicon than from its nitride. Two barriers met their mark of 25% on average, which says little: H₂'s release from silicon was 36% too high, and SiO₂'s typical barrier for H₂O matched a value that a model only extrapolates from the growth of cracks.", "known_errors": "In 14 such reactions of small molecules, all four functionals put the top too low against CCSD(T), by 0.16 to 0.23 eV on average (12 to 18%). So their agreement doesn't bound the error, and a rate may be 10³ to 10⁴ times too high at 25 °C, though tunnelling would raise the true one. Their energies of reaction were 0.03 to 0.05 eV off (4 to 8%). At 26 bonds in films, none of them a sulphide or selenide, our second DFT code agreed in r²SCAN+rVV10 to about 0.01 eV (1 to 2%). So did a 2×2×2 mesh, but for In₂O₃ and silicon's Si–Si, where it was 0.05 to 0.08 eV higher (3 to 13%). The search can miss the molecule's lowest pose near a bond, which leaves a barrier too low. The rest is by the learned potential. In a cell twice as wide, tops moved by 0.05 eV on average (3%) and products by 0.08 eV (13%), mostly down. The choice of random bonds leaves a typical value unsure by about 0.2 eV (11% of a top, and 27% of an energy of reaction), and a lowest value depends on these cells' few most strained bonds. The search is less sure in a film with a metal. In three of six such cases, twice the effort found a top or products 0.3 to 0.4 eV lower (about half the lowest values' mean size). It moved medians by up to 0.4 eV (45% of their mean size) for H₂O, and by up to 1.9 eV (160%) for HBr in Al₂O₃, so a large molecule's typical values in a dense film mean little.", "definitions": "The molecule H–Y splits across one of the film's bonds M–X, to give M–Y and X–H. Here M is Al, X is N, and Y is the molecule's Br. At a metal, Y usually ends among several cations, of which M is only one and needn't be the nearest, so a film's different bonds can give much the same products. Energies over the free gas include the strain of making room in a cell of fixed volume, which a surface would spare, and which can outweigh the bonds' own energies in a dense film or for a large molecule. The molecule reacts alone, inside the film. A second molecule, a surface, a charge or a radical can lower the barrier greatly. Other reactions, as where H goes to an atom that isn't bonded to M, weren't searched, and may be easier or end lower. These products too may lie lower once they have moved further apart. The top is the path's highest saddle, and the barrier counts from the lowest minimum found before it, which is usually the intact molecule near the bond or bound to M. Its way through the film to that minimum isn't included, and may be the slower step. The potential also proposed other forms of the molecule and of the products near the path's two ends, and the ways between those and the path weren't followed. The energy of reaction is that of the products' lowest form found. Where the film relaxed lower once the gas was taken away, energies count from that. Rates are for one bond, by harmonic transition-state theory, with no tunnelling or back reaction. Only the molecule, M, X and X's own H vibrate, none more softly than 60 cm⁻¹. A prefactor goes with the barrier as given, and so holds the zero-point term. The rate at 1 bar is the rate once there times the chance that a molecule is there, in equilibrium with an ideal gas, and free energies have each gas at 1 bar. The film needn't last at these temperatures.", "search": "The cells have 648 such bonds. The potential searched 24 at random, and 24 more whose tops or products were their cell's lowest in a quicker look at the rest. At the random ones it found the molecule falling apart once it was put there at 14, products that didn't last at 6, a saddle at 2, the molecule splitting at another bond first at 1 and other bonds reacting too or instead at 1. Those counts aren't DFT's.", "summary_eV": {"the lowest top over the free gas": {"note": "Of the 5 bonds studied, the molecule falls apart with no barrier once it's put there at 5. The lowest start with no barrier lies about 1.8 eV over the free gas, in r²SCAN+rVV10."}, "the barrier at the bond with the lowest top": {"note": "Of the 5 bonds studied, the molecule falls apart with no barrier once it's put there at 5."}, "the lowest energy of reaction": {"r²SCAN+rVV10": -0.79, "r²SCAN": -0.39, "rev-vdW-DF2": -0.66, "PBE0-D3(BJ)": -1.39, "note": "M and X stay bonded."}, "a typical top over the free gas": {"note": "Of the 3 typical bonds studied, the molecule falls apart with no barrier once it's put there at 3."}, "a typical barrier": {"note": "None is given at a metal, where it would mostly measure dragging a bound molecule from another cation to a crowded bond."}, "a typical energy of reaction": {"r²SCAN+rVV10": 3.51, "r²SCAN": 3.88, "rev-vdW-DF2": 3.56, "PBE0-D3(BJ)": 2.82, "note": "It's over 3 bonds. M and X stay bonded at 3 of them. A doubt at one of them: With the gas taken from the path's start, the film relaxes to a form 1.84 eV over its first, so energies over the bare film may be too high by as much."}}, "methods_agree_on": {"the sign of the lowest energy of reaction": true, "the sign of a typical energy of reaction": true, "the order of their energies of reaction": false}, "bonds": [{"cell": 1, "atoms_M_and_X": [10, 105], "chosen_for": "being typical", "outcome": "Once put beside the bond, the molecule falls apart with no barrier. It was let go from a structure that the potential had relaxed with the molecule held together, which is no minimum, and which r²SCAN+rVV10 at 400 eV puts about 6.0 eV over the free gas. M and X stay bonded in the products.", "over_the_free_gas_and_the_bare_film_eV": {"products": {"r²SCAN+rVV10": 3.39, "r²SCAN": 3.74, "rev-vdW-DF2": 3.56, "PBE0-D3(BJ)": 2.7}}, "r²SCAN+rVV10": {"zero-point_energies_to_add_eV": {"products": 0.18}, "bare_film": {"M's_neighbours_Å": "N 1.87, N 1.88, N 1.89, N 1.91", "X's_neighbours_Å": "Al 1.78, Al 1.80, Al 1.87", "angles_at_X_from_M_degrees": [110, 114], "distances_Å": {"M–X": 1.87}, "Bader_charges": {"M": 2.41, "X": -2.34}, "gap_at_Γ_eV": {"r²SCAN+rVV10": 2.92, "PBE0-D3(BJ)": 4.45}}, "products": {"distances_Å": {"M–X": 1.96, "M–Y": 2.61, "Y–H": 2.46, "X–H": 1.03}, "Bader_charges": {"M": 2.42, "X": -2.02, "Y": -0.94, "H": 0.38}, "Y's_neighbours_Å": "Al 2.29, Al 2.43, Al 2.46, Al 2.61, Al 2.76", "other_bonds_changed": {"made": {"Al–Br(Y)": 4, "Al–N": 2}, "parted": {"Al–N": 1}}, "gap_at_Γ_eV": {"r²SCAN+rVV10": 2.66, "PBE0-D3(BJ)": 4.13}}, "atoms_about_M_in_the_products_Å": "Al(M) 0.00 0.00 0.00; N 1.52 1.02 0.13; N -1.00 -0.31 1.58; N 1.16 -1.47 -0.53; N(X) -1.03 0.93 -1.38; H(H) -1.71 0.24 -1.74; Br(Y) -1.51 -2.00 -0.76; Al 2.55 -0.29 -0.84; Al 0.01 1.57 -2.74; Al -2.50 -1.57 1.42; N -2.39 2.11 0.83; Al -2.08 2.41 -0.88; Al 0.90 -2.69 -1.91; N 0.87 3.13 -2.05; Al -1.06 -4.10 0.44; N -0.42 -2.63 -3.34; N -3.41 -1.34 -2.56; Al -2.18 -2.88 -2.76; N -2.83 -3.49 0.98; Al -3.20 -0.19 -3.86", "rates": {"25 °C": {"free_energy_of_reaction_eV": 4.06}, "400 °C": {"free_energy_of_reaction_eV": 4.71}, "900 °C": {"free_energy_of_reaction_eV": 5.56}}}}, {"cell": 1, "atoms_M_and_X": [54, 65], "chosen_for": "being typical", "outcome": "Once put beside the bond, the molecule falls apart with no barrier. It was let go from a structure that the potential had relaxed with the molecule held together, which is no minimum, and which r²SCAN+rVV10 at 400 eV puts about 5.9 eV over the free gas. M and X stay bonded in the products.", "over_the_free_gas_and_the_bare_film_eV": {"products": {"r²SCAN+rVV10": 3.63, "r²SCAN": 4.01, "rev-vdW-DF2": 3.63, "PBE0-D3(BJ)": 2.91}}, "r²SCAN+rVV10": {"zero-point_energies_to_add_eV": {"products": 0.18}, "bare_film": {"M's_neighbours_Å": "N 1.86, N 1.89, N 1.90, N 1.98", "X's_neighbours_Å": "Al 1.85, Al 1.90, Al 1.92, Al 1.95", "angles_at_X_from_M_degrees": [112, 116, 121], "distances_Å": {"M–X": 1.9}, "Bader_charges": {"M": 2.41, "X": -2.4}, "gap_at_Γ_eV": {"r²SCAN+rVV10": 2.92, "PBE0-D3(BJ)": 4.45}}, "products": {"distances_Å": {"M–X": 1.91, "M–Y": 2.76, "Y–H": 2.24, "X–H": 1.03}, "Bader_charges": {"M": 2.42, "X": -2.01, "Y": -0.86, "H": 0.36}, "Y's_neighbours_Å": "Al 2.29, Al 2.61, Al 2.76, Al 3.01, Al 3.05", "other_bonds_changed": {"made": {"Al–Br(Y)": 2, "Al–N": 3}, "parted": {"Al–N(X)": 1, "Al–N": 1}}, "gap_at_Γ_eV": {"r²SCAN+rVV10": 2.19, "PBE0-D3(BJ)": 3.66}}, "atoms_about_M_in_the_products_Å": "Al(M) 0.00 0.00 0.00; N -0.31 0.85 -1.64; N 1.03 -1.58 -0.03; N -1.87 0.04 0.37; N(X) 0.69 1.18 1.33; H(H) 1.54 1.48 0.84; Al -1.93 1.42 -1.04; Br(Y) 2.55 0.52 -0.92; Al -0.67 -0.46 -2.88; Al 1.33 0.47 2.97; Al 2.03 -1.88 -1.80; Al 0.04 2.59 2.34; N -1.66 2.12 2.61; N 3.03 -0.08 2.35; Al 3.22 0.41 -3.10; N 0.94 2.07 3.91; Al 3.85 1.54 1.80; Al 2.83 3.55 -0.76; N 4.00 2.30 0.18; N 3.80 -1.34 -2.47", "rates": {"25 °C": {"free_energy_of_reaction_eV": 4.29}, "400 °C": {"free_energy_of_reaction_eV": 4.94}, "900 °C": {"free_energy_of_reaction_eV": 5.77}}}}, {"cell": 2, "atoms_M_and_X": [8, 85], "chosen_for": "a low top", "outcome": "Once put beside the bond, the molecule falls apart with no barrier. It was let go from a structure that the potential had relaxed with the molecule held together, which is no minimum, and which r²SCAN+rVV10 at 400 eV puts about 2.1 eV over the free gas. M and X stay bonded in the products.", "over_the_free_gas_and_the_bare_film_eV": {"products": {"r²SCAN+rVV10": 0.13, "r²SCAN": 0.55, "rev-vdW-DF2": 0.21, "PBE0-D3(BJ)": -0.43}}, "r²SCAN+rVV10": {"zero-point_energies_to_add_eV": {"products": 0.16}, "bare_film": {"M's_neighbours_Å": "N 1.81, N 1.85, N 1.86, N 1.97", "X's_neighbours_Å": "Al 1.85, Al 1.86, Al 1.90, Al 1.91", "angles_at_X_from_M_degrees": [86, 107, 162], "distances_Å": {"M–X": 1.86}, "Bader_charges": {"M": 2.39, "X": -2.41}, "gap_at_Γ_eV": {"r²SCAN+rVV10": 2.69, "PBE0-D3(BJ)": 4.21}}, "products": {"distances_Å": {"M–X": 2.03, "M–Y": 2.57, "Y–H": 2.28, "X–H": 1.04}, "Bader_charges": {"M": 2.4, "X": -2.16, "Y": -0.9, "H": 0.44}, "Y's_neighbours_Å": "Al 2.51, Al 2.57, Al 2.62, Al 2.68, Al 2.82, Al 3.00", "other_bonds_changed": {"made": {"Al–Br(Y)": 4}}, "gap_at_Γ_eV": {"r²SCAN+rVV10": 2.78, "PBE0-D3(BJ)": 4.28}}, "atoms_about_M_in_the_products_Å": "Al(M) 0.00 0.00 0.00; N 1.21 1.09 -0.79; N -1.46 1.13 -0.08; N 0.08 0.05 1.94; N(X) -0.61 -1.92 0.22; H(H) -1.38 -1.68 -0.45; Al -1.63 0.94 1.71; Br(Y) -0.52 -0.82 -2.38; Al -0.97 -1.44 1.97; Al -0.25 2.64 -0.49; Al 2.73 1.12 0.20; Al -2.87 0.49 -1.06; Al 1.13 -2.91 0.23; Al 1.61 1.01 -2.63; N -2.68 -0.70 2.07; N -3.49 -1.25 -0.79; Al -1.48 -3.72 0.11; N -2.77 0.89 -2.92; Al 1.56 -2.30 -3.22; Al -3.77 -1.91 0.88; N 0.04 -4.28 1.03; N -1.24 -4.05 -1.70; Al -1.53 -2.97 -3.20; Al -2.41 -0.39 -4.13; N -0.05 -2.72 -4.30", "rates": {"25 °C": {"free_energy_of_reaction_eV": 0.77}, "400 °C": {"free_energy_of_reaction_eV": 1.4}, "900 °C": {"free_energy_of_reaction_eV": 2.22}}}}, {"cell": 2, "atoms_M_and_X": [48, 83], "chosen_for": "a low top and low products", "outcome": "Once put beside the bond, the molecule falls apart with no barrier. It was let go from a structure that the potential had relaxed with the molecule held together, which is no minimum, and which r²SCAN+rVV10 at 400 eV puts about 1.8 eV over the free gas. M and X stay bonded in the products.", "over_the_free_gas_and_the_bare_film_eV": {"products": {"r²SCAN+rVV10": -0.79, "r²SCAN": -0.39, "rev-vdW-DF2": -0.66, "PBE0-D3(BJ)": -1.39}}, "r²SCAN+rVV10": {"zero-point_energies_to_add_eV": {"products": 0.18}, "bare_film": {"M's_neighbours_Å": "N 1.83, N 1.84, N 1.89, N 1.90", "X's_neighbours_Å": "Al 1.81, Al 1.82, Al 1.84", "angles_at_X_from_M_degrees": [104, 120], "distances_Å": {"M–X": 1.84}, "Bader_charges": {"M": 2.41, "X": -2.33}, "gap_at_Γ_eV": {"r²SCAN+rVV10": 2.69, "PBE0-D3(BJ)": 4.21}}, "products": {"distances_Å": {"M–X": 1.95, "M–Y": 2.99, "Y–H": 2.58, "X–H": 1.03}, "Bader_charges": {"M": 2.42, "X": -2.01, "Y": -0.9, "H": 0.37}, "Y's_neighbours_Å": "Al 2.50, Al 2.52, Al 2.53, Al 2.71, Al 2.87, Al 2.99", "other_bonds_changed": {"made": {"Al–Br(Y)": 5}}, "gap_at_Γ_eV": {"r²SCAN+rVV10": 2.83, "PBE0-D3(BJ)": 4.34}}, "atoms_about_M_in_the_products_Å": "Al(M) 0.00 0.00 0.00; N 1.39 0.56 1.01; N -1.39 1.19 0.17; N 0.06 0.32 -1.86; N(X) -0.66 -1.82 0.26; H(H) 0.25 -2.27 0.10; Al -1.69 0.98 -1.68; Al 1.14 1.77 -2.06; Br(Y) 2.27 -1.45 -1.28; Al -1.61 -2.19 -1.37; Al 2.80 -0.66 1.06; Al 0.52 -0.99 -3.00; Al -0.94 -2.51 2.03; N 2.34 -2.49 1.33; N -0.26 -2.69 -2.66; Al 1.32 -3.61 -2.17; Al 1.44 -4.18 1.17; Al 4.43 0.42 -1.55; N -0.26 -4.29 2.06; N 1.59 -4.63 -0.64; N 2.80 -3.30 -3.24; Al 4.40 -2.89 -2.14", "rates": {"25 °C": {"free_energy_of_reaction_eV": -0.13}, "400 °C": {"free_energy_of_reaction_eV": 0.51}, "900 °C": {"free_energy_of_reaction_eV": 1.35}}}}, {"cell": 3, "atoms_M_and_X": [54, 62], "chosen_for": "being typical", "outcome": "Once put beside the bond, the molecule falls apart with no barrier. It was let go from a structure that the potential had relaxed with the molecule held together, which is no minimum, and which r²SCAN+rVV10 at 400 eV puts about 5.4 eV over the free gas. M and X stay bonded in the products.", "over_the_free_gas_and_the_bare_film_eV": {"products": {"r²SCAN+rVV10": 3.49, "r²SCAN": 3.88, "rev-vdW-DF2": 3.49, "PBE0-D3(BJ)": 2.87}}, "r²SCAN+rVV10": {"zero-point_energies_to_add_eV": {"products": 0.18}, "bare_film": {"M's_neighbours_Å": "N 1.85, N 1.86, N 2.00, N 2.06", "X's_neighbours_Å": "Al 1.96, Al 2.06, Al 2.07, Al 2.10, Al 2.22", "angles_at_X_from_M_degrees": [90, 96, 110, 154], "distances_Å": {"M–X": 2.06}, "Bader_charges": {"M": 2.39, "X": -2.44}, "gap_at_Γ_eV": {"r²SCAN+rVV10": 2.61, "PBE0-D3(BJ)": 4.14}}, "products": {"distances_Å": {"M–X": 2.04, "M–Y": 2.95, "Y–H": 2.11, "X–H": 1.03}, "Bader_charges": {"M": 2.39, "X": -2.05, "Y": -0.86, "H": 0.38}, "Y's_neighbours_Å": "Al 2.45, Al 2.55, Al 2.60, Al 2.95", "other_bonds_changed": {"made": {"Al–Br(Y)": 3, "Al–N": 5}, "parted": {"Al–N": 2, "Al–N(X)": 1}}, "gap_at_Γ_eV": {"r²SCAN+rVV10": 2.44, "PBE0-D3(BJ)": 3.9}}, "atoms_about_M_in_the_products_Å": "Al(M) 0.00 0.00 0.00; N 0.42 1.63 0.80; N 0.64 -0.22 -1.75; N 0.82 -0.82 1.58; N(X) -1.95 -0.59 0.08; H(H) -2.26 0.21 -0.49; Al 0.00 0.69 2.38; Al 1.16 -1.96 -1.41; N -0.15 -2.88 -0.30; Br(Y) -1.57 1.56 -1.95; Al -0.18 2.95 -0.33; Al -1.79 -2.32 -0.89; Al -0.62 -0.29 -3.25; Al -2.91 -0.43 1.72; N -2.12 3.43 -0.10; Al -4.07 -1.23 -1.29; Al -3.61 2.62 0.65; N -3.52 -2.89 -0.73; N -2.40 0.51 -4.26; Al -2.20 2.40 -4.33", "rates": {"25 °C": {"free_energy_of_reaction_eV": 4.15}, "400 °C": {"free_energy_of_reaction_eV": 4.79}, "900 °C": {"free_energy_of_reaction_eV": 5.62}}}, "doubts": ["Some of these results are doubtful; see the notes after them."], "notes_on_the_results": {"doubts": ["With the gas taken from the path's start, the film relaxes to a form 1.84 eV over its first, so energies over the bare film may be too high by as much."]}}], "run_times": ["r²SCAN+rVV10 relaxation of the film alone, in VASP, 3 runs (108 atoms): 117 to 207 s each on 16 vCPUs (Intel Xeon).", "a search for the reaction's paths with the learned potential PET-MAD and D3(BJ), 3 runs (110 atoms): 6,129 to 6,636 s each on 8 vCPUs (AMD EPYC, Intel Xeon).", "r²SCAN+rVV10 search for the saddle and its two sides, in VASP, with the learned potential PET-MAD choosing the steps, 5 runs (110 atoms): 303 to 1,731 s each on 16 vCPUs (AMD EPYC, Intel Xeon).", "r²SCAN+rVV10 relaxation of the products, in VASP, with the learned potential PET-MAD choosing the steps, 5 runs (110 atoms): 130 to 1,122 s each on 16 vCPUs (AMD EPYC).", "single points in r²SCAN+rVV10, then rev-vdW-DF2, then r²SCAN, then PBE0-D3(BJ), in VASP, 9 runs (2 to 110 atoms): 338 to 1,188 s each on 16 vCPUs (AMD EPYC, Intel Xeon).", "r²SCAN+rVV10 vibrations of the reacting atoms, by finite differences, in VASP, 10 runs (108 to 110 atoms): 402 to 917 s each on 16 vCPUs (AMD EPYC, Intel Xeon).", "r²SCAN+rVV10 single points with no spin, opposed spins and as a triplet, in VASP, 5 runs (110 atoms): 286 to 884 s each on 16 vCPUs (AMD EPYC, Intel Xeon).", "r²SCAN+rVV10 relaxation of the film once the gas is taken out, in VASP, with the learned potential PET-MAD choosing the steps, 5 runs (108 atoms): 218 to 624 s each on 16 vCPUs (AMD EPYC).", "r²SCAN+rVV10 relaxation and vibrations of the free gas, in VASP (2 atoms): 370 s on 16 vCPUs (AMD EPYC)."]}